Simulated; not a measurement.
{"formula": "Ir3Ge2P2", "space_group": "P2_1/c", "property": "band gap", "method": {"name": "HSE06, without phonons or spin–orbit coupling, but for the values that name the coupling", "program": "dft", "known_error": "In our tests HSE06 closed several narrow gaps, of up to 0.3 eV, and an optical one of 0.75 eV. A zero can also be false where the real crystal has a lower symmetry."}, "structure": {"cell": {"a": 6.33, "b": 6.326, "c": 6.271, "beta": 112.39}, "sites": [["Ir", "2a", 0, 0, 0], ["Ir", "4e", 0.3102, 0.0152, 0.7858], ["Ge", "4e", 0.1258, 0.6478, 0.8994], ["P", "4e", 0.36, 0.1629, 0.1535]], "relaxed_in": "r²SCAN", "starting_structure": "a calculated one from the Alexandria database"}, "values": {"band_gap_eV": 0.0, "band_gap_with_spin_orbit_eV": 0.0}, "ground_state": {"method": "r²SCAN", "program": "dft", "energy_above_hull_meV_per_atom": 96, "band_gap_eV": 0.0, "band_gap_with_spin_orbit_eV": 0.0, "magnetic_order": "none"}, "notes_on_the_results": {"notes": ["When HSE06 is made self-consistent with spin–orbit coupling, there is still no gap."]}, "run_times": {"this_property": ["HSE06 single point with band energies (14 atoms, 72 k-points, bands at 11 k-points): 60 s on 16 vCPUs (Intel Xeon).", "r²SCAN+SOC single point with band energies (14 atoms, 128 k-points, with a search for the band edges over many further k-points): 30 s on 16 vCPUs (AMD EPYC).", "HSE06+SOC single point with band energies (14 atoms, 72 k-points, bands at 2 k-points): 4.5 min on 32 vCPUs (Intel Xeon).", "Together these used 2.8 vCPU-hours."]}}